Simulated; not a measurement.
{"formula": "LuAl3C3", "space_group": "P6_3/mmc", "property": "elastic stiffness", "method": {"name": "r²SCAN, from the stresses under strains of about 1% with the atoms relaxed, at 0 K", "program": "dft", "known_error": "In our tests of r²SCAN on semiconductors and insulators without moments, the bulk modulus was typically 6% from the measured one (167 crystals), and the shear modulus 4%, mostly too high (57). The strained cells have tetrahedra with Blöchl's correction."}, "notes": ["The constants are the independent ones, in Voigt's notation, with x along a and y in the plane of a and b.", "The first three moduli are a polycrystal's, as Hill's means of Reuss's and Voigt's bounds, and they give the sound speeds and the Debye temperature. The hydrostatic bulk modulus is a single crystal's, in the limit of zero pressure. The minimum conductivity is Cahill's estimate of what vibrations alone would carry in the same solid fully disordered, at high temperature, and isn't the crystal's.", "An elastically stable crystal can still have unstable vibrations."], "caution": "The crystal's structure or ground state is in some doubt; see the notes after the results.", "structure": {"cell": {"a": 3.388, "c": 17.041}, "sites": [["Lu", "2a", 0, 0, 0], ["Al", "2c", "1/3", "2/3", 0.25], ["Al", "4f", "1/3", "2/3", 0.6323], ["C", "2d", "1/3", "2/3", 0.75], ["C", "4f", "1/3", "2/3", 0.0906]], "relaxed_in": "r²SCAN", "starting_structure": "a calculated one from the Materials Project"}, "values": {"bulk_modulus_GPa": 173, "shear_modulus_GPa": 152, "young_modulus_GPa": 353, "poisson_ratio": 0.16, "elastically_stable": true, "elastic_constants_GPa": {"C11": 386, "C12": 91.2, "C13": 67.7, "C33": 337, "C44": 161}, "density_g_per_cm3": 5.73, "hydrostatic_bulk_modulus_GPa": 172, "bulk_modulus_bounds_GPa": [172, 174], "shear_modulus_bounds_GPa": [152, 153], "universal_anisotropy_index": 0.03, "bulk_over_shear_modulus": 1.13, "young_moduli_along_x_y_z_GPa": [356, 356, 318], "linear_compressibilities_along_x_y_z_per_TPa": [1.78, 1.78, 2.25], "longitudinal_sound_speed_km_per_s": 8.11, "transverse_sound_speed_km_per_s": 5.16, "mean_sound_speed_km_per_s": 5.67, "debye_temperature_K": 736, "minimum_lattice_thermal_conductivity_W_per_m_K": 1.9}, "ground_state": {"method": "r²SCAN", "program": "dft", "energy_above_hull_meV_per_atom": 0, "magnetic_order": "none"}, "notes_on_the_results": {"notes": ["The remaining notes are on the crystal's structure and ground state.", "In r²SCAN, a gap as narrow as this crystal's is often half the real one, or less."]}, "run_times": {"this_property": ["r²SCAN relaxation in a fixed cell for the elastic constants, 4 runs (14 atoms, 1,600 k-points): from 9 s (3 steps) to 37 s (5 steps) on 16 vCPUs (AMD EPYC), summing to 90 s."]}}